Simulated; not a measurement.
{"formula": "LaYAu2Si2", "space_group": "P-3m1", "property": "optical response and colour of a metal", "method": {"name": "r²SCAN", "program": "dft", "known_error": "In our tests on 21 metals, its reflectance near 633 nm missed the measured one by 4 percentage points in the median, but by 19 to 28 in copper, TiN and AuAl₂, and in an earlier test by 38 in VN."}, "notes": ["The spectrum is that of independent particles, without local fields or spin–orbit coupling. The free electrons' damping isn't calculated, but taken as 0.1 eV. The transitions between bands are smeared by 0.1 eV, and their lifetimes, which would smooth peaks and dips, are left out.", "A reflectance is a flat surface's at normal incidence, and the colour is that of its mirror reflection in daylight. They and ε are means over polarisations. The film is free-standing and has that mean ε, and the sunlight is AM1.5G. The sphere is far smaller than the wavelength, and a value for a range is a mean over photon energy.", "r²SCAN puts the filled d bands of Au too high, so any transitions from them begin too low, in a true metal by some tenths of an eV. r²SCAN misplaces the f levels of La, so the transitions from or to them are unreliable.", "The lowest plasmon is taken as the first energy at which ε₁ rises through zero with an ε₂ under 2, or under 5 if that zero is sharp. The strongest peak of energy loss can lie far higher. Over 8 eV ε₁ often grazes zero, so the plasmon can be many eV wide, and another zero could have counted. Its energy hasn't been tested against measurement."], "structure": {"cell": {"a": 4.317, "c": 8.164}, "sites": [["La", "1a", 0, 0, 0], ["Y", "1b", 0, 0, 0.5], ["Au", "2d", "1/3", "2/3", 0.2717], ["Si", "2d", "1/3", "2/3", 0.7428]], "relaxed_in": "r²SCAN", "starting_structure": "a calculated one from the Open Quantum Materials Database"}, "values": {"unscreened_plasma_energy_of_free_electrons_eV": 2.87, "least_unscreened_plasma_energy_over_polarisations_eV": 1.75, "polarisation_of_plasmon_and_onset": "across c", "lowest_plasmon_eV": 13.76, "interband_onset_eV": null, "reflectance_percent": {"450 nm": 36, "550 nm": 42, "633 nm": 53, "650 nm": 54}, "permittivity_at_633_nm": {"ε1": -3.1, "ε2": 15}, "interband_ε2": {"0.5 eV": 37, "0.75 eV": 28, "1 eV": 26, "1.25 eV": 30, "1.5 eV": 24, "2 eV": 14, "3 eV": 10, "5 eV": 9.0}, "plasmonic_quality_−ε1/ε2_at_633_nm": 0.2, "colour_CIELAB": {"L*": 72, "a*": 7, "b*": 8, "C*": 11}, "sunlight_absorbed_by_an_opaque_piece_percent": 49, "daylight_through_a_10_nm_film_percent": 39, "width_of_hyperbolic_range_eV": 0.0, "absorption_of_a_small_sphere_in_water_um2_per_um3": {"400 to 700 nm": 19, "700 to 1350 nm": 5.5}, "mean_interband_ε2_from_800_to_2500_nm": 28}, "ground_state": {"method": "r²SCAN", "program": "dft", "energy_above_hull_meV_per_atom": 0, "magnetic_order": "none"}, "notes_on_the_results": {"notes": ["The free electrons' plasma energy is 2.87 eV (3.3 across c and 1.7 along c). The plasmon is given for light polarised across c, where the crystal conducts best. That polarisation's ε₁ first rises through zero at 0.69 eV, but with an ε₂ of 27 that is too damped to count as a plasmon. The lowest zero that is sharp, or has little loss, is the plasmon at 13.76 eV. By axis, the lowest plasmons are: none under 8 eV (a zero at 0.69 eV is too damped) across c and 7.33 eV (a zero at 0.17 eV is too damped) along c.", "Up to 8 eV, the mean ε₂ of the transitions between bands has local peaks of 37 at 0.5 eV and 31 at 1.2 eV. For light polarised across c, the ε₂ of the transitions between bands is already over 1 at 0.3 eV, the lowest energy that is looked at, so no onset is given. A clear window, in which it stays under 1 just above the plasmon, is looked for only where the plasmon lies under 5 eV.", "At 633 nm, depending on the polarisation, it reflects 56% across c and 48% along c, a contrast of 8 points.", "The absorption of a small sphere of it in water has no strong, clear peak between 0.5 and 5 eV, but rises to 48 μm² per μm³ by 5 eV. The sphere's plasmon needs ε₁ near −3.5 and a small ε₂.", "From 7.33 eV to 8 eV, the highest that is looked at, ε₁ is negative for one polarisation and positive for another, and that is the widest of several such stretches. But to count as hyperbolic it has to be larger in size than ε₂ in both, and no such range is 0.05 eV wide. Within that stretch it comes nearest at 7.60 eV, where ε is −1.7 + 4.1i across c and 0.99 + 3.7i along c."]}, "run_times": {"this_property": ["r²SCAN single point with independent-particle optics (6 atoms, 576 k-points, 55 empty bands, k·p interpolation between the k-points): 7.7 min on 4 vCPUs (AMD EPYC)."]}}